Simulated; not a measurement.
{"formula": "BeZnGe2As4", "space_group": "I-4", "property": "point defect", "of": {"defect": "Al on Ge's site", "site": ["Ge", "2b", 0, 0, 0.5]}, "method": {"name": "r²SCAN supercell at one k-point, searched from several starting structures in PBEsol, corrected for its size, and set against HSE06's band edges", "program": "VASP 6.6.1, with our DFT code for the band edges and the permittivity, and pydefect 0.10.1 for the correction", "known_error": "Twenty-four acceptors' levels were 0.26 eV from measured ones on average, and mostly too deep; formation energies were 0.5 eV off for Schottky and Frenkel pairs, nearly all in halides, and a like calculation of neutral oxygen vacancies was 0.8 eV off."}, "notes": ["Charges from +1 to −1 were calculated, in a supercell of 48 atoms whose images lie 10.3 Å apart. There, at one mean-value k-point, away from Γ, VASP relaxed nine defect structures with PBEsol, and then, with r²SCAN, the best at each charge that the defect held. A relaxation stops, often at its first step in the second functional, once it is predicted to gain under 4 meV more in the first or 8 meV in the second, and that gain is counted. One that runs out of steps may have up to 50 meV left. The size correction (after Kumagai and Oba) uses a static permittivity of 13.4 to 13.7 by axis. Of two sites it is on the one that is lowest at a charge of −1, by 0.13 eV in PBEsol. Its other charges were started only there, and on another site its levels may differ.", "Only the nearest neighbours are listed, so longer bonds may be left out."], "values": {"host_band_gap_eV": 1.3, "stable_charges": [0, -1], "transition_levels": [{"charges": "0/-1", "above_valence_band_eV": 0.03, "below_conduction_band_eV": 1.28, "kind": "shallow acceptor"}], "formation_energy_with_fermi_level_at_valence_band_top_eV": {"0": 0.42, "-1": 0.44}, "formation_energy_with_fermi_level_in_mid_gap_eV": -0.21, "growth_for_these_energies": {"favours_the_defect": "most", "chemical_potentials_from_elements_at_0_K_eV": {"Al": -1.02, "Ge": -0.24}, "in_equilibrium_with": ["the phases into which the crystal would decompose, in its place", "solid ZnGeAs₂ from the Materials Project", "solid AlAs from the Materials Project", "solid Zn₃As₂ from the Materials Project", "solid ZnAs₂ from the Materials Project"]}}, "structure": {"cell": {"a": 5.53, "c": 11.049}, "sites": [["Be", "2a", 0, 0, 0], ["Zn", "2c", 0, 0.5, 0.25], ["Ge", "2b", 0, 0, 0.5], ["Ge", "2d", 0, 0.5, 0.75], ["As", "8g", 0.2363, 0.2369, 0.12]], "relaxed_in": "r²SCAN", "starting_structure": "a calculated one from the Open Quantum Materials Database"}, "ground_state": {"method": "r²SCAN", "program": "our DFT code", "energy_above_hull_meV_per_atom": 9, "magnetic_order": "none"}, "notes_on_the_results": {"notes": ["Aligned by the mean electrostatic potential, HSE06's valence-band top lies 0.19 eV below r²SCAN's, and its conduction-band bottom 0.20 eV above r²SCAN's, whose gap is 0.91 eV with the supercell's settings. Unless it is said below, a deep level stays put while those edges move, so its depth changes by that edge's shift.", "The level (0/−1) is shallow: no deeper state of its hole was found by a search that began in PBEsol, and a hydrogen-like model with a calculated band mass of 0.35 free-electron masses binds it by roughly 0.026 eV.", "At a charge of −1, it has 4 As at 2.44 Å, where Ge had 4 As at 2.45 Å.", "These energies put the crystal 9 meV per atom above its competing phases of other formulas, which is within the functional's error, so it is taken as level with them, which narrows the chemical potentials' range or fixes them.", "With the Fermi level less than 0.86 eV below the conduction-band bottom its energy is below zero, so it would form until it had pushed the Fermi level back.", "The remaining notes are on the crystal's structure and ground state.", "At its size, the gap in r²SCAN is typically 20 to 40% too narrow, by our tests, and can be under half the real one."]}, "run_times": {"this_property": ["Our DFT code, r²SCAN single point (8 atoms, 4×4×4 k-mesh): 8 s on 4 vCPUs (AMD EPYC).", "Our DFT code, HSE06 single point with band energies (8 atoms, 5×5×5 k-mesh, bands at 3 k-points): 98 s on 16 vCPUs (AMD EPYC).", "Our DFT code, r²SCAN single point with band energies (8 atoms, 128 k-points, bands at 4 k-points): 11 s on 4 vCPUs (AMD EPYC).", "Our DFT code, r²SCAN DFPT Γ-point phonons, permittivity and Born charges with their ground state (8 atoms, 128 k-points, 432-point k-mesh for the density and further k-points of its own for the field's response): 2.1 min on 16 vCPUs (AMD EPYC).", "pydefect, finite-size charge corrections, 8 runs: 2 to 4 s each on 4 vCPUs (AMD EPYC), summing to 23 s.", "Its runs, timed or not, include those on the perfect crystal, and any on an element, but not those behind its hull of competing phases."]}}